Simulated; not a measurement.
{"case": "Si in place of Ge at the interface of NiGe(101) on Ge(111)", "method": "The results below are calculated by density functional theory, and not measured. Each follows the name of its functional. The learned potential PET-MAD relaxed 274 starting structures. From its lowest, r²SCAN in our DFT code (PAW, 500 eV, Gaussian smearing of 0.1 eV) relaxed 23 to 0.02 eV/Å on a shifted 3×3 k-mesh, and gave the listed sites' values on 6×5. The slab has a dipole correction. Its two ends are held, at the distance that PET-MAD's relaxation or else the clean cell gave, unless r²SCAN's stress across it was over 0.3 GPa and so reset that. HSE06, also in our DFT code, ran on the whole cell at r²SCAN's structures. Its value is its difference from r²SCAN on 2×2, added to r²SCAN's. Taking that on 2×2 with another shift instead moves the energies and shifts that are given by up to 0.01 eV. For 5 of HSE06's sites our DFT code warned that a state with a gap or unpaired electrons might lie lower, which wasn't pursued. Band edges are the bulk crystal's in the same functional, placed in the cell by the potential at its atoms. For the lower density, only each region's lowest site, and any undistorted rival of a distorted one, were relaxed again by r²SCAN in a wider cell, with spin where they had it and values on 3×3. The meshes leave a change of under about 0.03 eV between the densities unresolved. A site has spin only where a moment is given. Nothing has spin–orbit coupling.", "check_against_measurements": "This method failed its check against measurements: r²SCAN missed 14 segregation and partition energies at silicides and germanides by 0.46 eV (root mean square), against 0.28 eV for guessing zero, though nearly all of those rest on one study each and about half weren't at equilibrium. Its shifts at the lowest site missed 22 measured changes in the effective barrier, mostly at unknown densities of dopant, by 0.26 eV, against 0.29 eV for guessing no change, and had the right sign for only 11 of the 15 that were 0.1 eV or more. No measurement tested the segregation energy from the semiconductor's interior, which site is lowest, the barriers themselves, or any value in HSE06 or at the lower density.", "numerical_checks": "In 24 cases at contacts, r²SCAN single points in VASP came within 0.08 eV of our DFT code's for one segregation energy each and any shift, and a finer k-mesh moved those by up to 0.04 eV. A longer search found no lower site for that energy but for a form of Se in Si that only a dense sheet can take. A slab thinner by a fifth moved four dopants' energies at one contact by up to 0.07 eV from the semiconductor's interior and 0.13 eV from the metal's.", "limits": "This is one ordered interface at 0 K, with one dopant atom in each cell. It has no steps, dislocations, vacancies, clusters or second phases, which can dominate a real sample, and nothing tests whether so much of the dopant would dissolve.", "interface": "Calculated figures here are r²SCAN's, unless another method is named. NiGe (MnP type, space group Pnma, with a = 5.31, b = 3.45 and c = 5.80 Å before straining) is laid with its (101) face on Ge(111), and its [1 0 −1] direction along the semiconductor's [1 0 −1]. The semiconductor has r²SCAN's own lattice, and the contact is strained to fit it, by +2.0% along that direction and +0.7% across it. That leaves it under a mean tension of 2.8 GPa, which a relaxed film lacks. That stress lowers a dopant's energy inside the contact by about 0.09 eV for each 5 Å³ that it adds, and does the opposite for one that shrinks the crystal. This orientation was picked because it fits a small cell, and needn't be the one in which a real film grows. The Ge ends in a plane of 4 Ge. The next plane has 4 Ge, and the one over it 4 Ni and 2 Ge. At the interface, 3 Ge lie off the contact's own sites, and are counted with it. The bonds from the semiconductor to the contact, up to 1.2 times the sum of the covalent radii, are 4 Ge–Ge of 2.43 to 2.53 Å. The slab has 30 Å of the semiconductor under 16 Å of the contact. The contact's far face is held on the strained crystal's sites, and is bare. Hydrogen closes every bond of the semiconductor's far face. The learned potential PET-MAD searched over where each crystal ends and how the two lie, with single atoms of Ni and Ge added or removed, and r²SCAN relaxed 10 of its lowest structures. The lowest of those was taken. Short anneals with that potential then found no lower arrangement of the same atoms, and in r²SCAN another is only 0.17 eV higher. The search may have missed a lower structure, and kept only abrupt ones, so any mixing or further reaction of the two crystals is left out. The structure wasn't compared with a measured one.", "definitions": "The segregation energy is that of the cell with Si on the lowest site found at the interface, less that with it on the lowest found in one side's interior, both in place of Ge. It is negative where the dopant prefers the interface, which reaches from about 4.8 Å under the boundary to 3.7 Å over it. The boundary is the height at which Ge, below, meets NiGe. The energies in sites count from that lowest site at the interface. Every cell is neutral and has one dopant, so in an interior too the dopants form a sheet. Its carriers can pass to the other side, 1 to 2 nm away, so that reference isn't a bulk crystal's at a set Fermi level. The shift is the doped cell's barrier for electrons less the clean cell's, from the electrostatic potential at the deep atoms of each side, so that it includes any band bending in the first 1 to 2 nm. The barrier for holes changes by as much the other way. A barrier lies between the Fermi level and a band edge of bulk Ge, and is negative where the Fermi level is in that band. Si was also tried in place of Ni or as an interstitial, with DFT only where the potential put that near the lowest. Sites that replace different atoms are compared at the chemical potentials that the crystals Ge and NiGe set.", "warnings": ["HSE06 had a coarse k-mesh here, on which other contacts' shifts were up to about 0.1 eV off."], "dopant_density_in_1e14_per_cm2": 1.79, "segregation_energy_eV": {"from the interior of Ge": {"r2SCAN": -0.29, "HSE06": -0.25}, "from the interior of NiGe": {"r2SCAN": 0.08, "HSE06": 0.07}}, "electron_barrier_shift_eV": {"r2SCAN": 0.0, "HSE06": 0.01}, "lowest_site_at_the_interface": {"relaxed_in": "r2SCAN", "place": "the second atomic layer of NiGe", "sort": "in place of Ge", "height_over_the_boundary_A": 2.9, "neighbours": "4 Ni at 2.26 to 2.36 Å and 1 Ge at 2.46 Å", "replaces_atom": 106}, "partition_energy_eV": {"inside NiGe less inside Ge": {"r2SCAN": -0.37, "HSE06": -0.31}}, "barriers_eV": {"r2SCAN": {"clean": {"for electrons": 0.25, "for holes": 0.11}, "doped": {"for electrons": 0.25, "for holes": 0.11}}, "HSE06": {"clean": {"for electrons": 0.46, "for holes": 0.29}, "doped": {"for electrons": 0.47, "for holes": 0.28}}}, "at_a_lower_density_in_r2SCAN": {"dopant_density_in_1e14_per_cm2": 0.9, "segregation_energy_eV": {"from the interior of Ge": -0.29, "from the interior of NiGe": 0.09}, "electron_barrier_shift_eV": 0.0, "neighbours_at_the_interface": "4 Ni at 2.26 to 2.35 Å and 1 Ge at 2.47 Å"}, "sites": [{"relaxed_in": "r2SCAN", "place": "the interior of Ge", "sort": "in place of Ge", "height_over_the_boundary_A": -15.1, "neighbours": "4 Ge at 2.41 to 2.42 Å", "replaces_atom": 33, "counts_as_the_interface": false, "energy_eV": {"r2SCAN": 0.29, "HSE06": 0.25}}, {"relaxed_in": "r2SCAN", "place": "the sixth atomic layer of Ge", "sort": "in place of Ge", "height_over_the_boundary_A": -8.6, "neighbours": "4 Ge at 2.41 to 2.42 Å", "replaces_atom": 49, "counts_as_the_interface": false, "energy_eV": {"r2SCAN": 0.28}}, {"relaxed_in": "r2SCAN", "place": "the third atomic layer of Ge", "sort": "in place of Ge", "height_over_the_boundary_A": -4.6, "neighbours": "4 Ge at 2.38 to 2.42 Å", "replaces_atom": 52, "counts_as_the_interface": true, "energy_eV": {"r2SCAN": 0.26, "HSE06": 0.22}, "electron_barrier_shift_eV": {"r2SCAN": 0.01, "HSE06": 0.01}}, {"relaxed_in": "r2SCAN", "place": "the first atomic layer of Ge", "sort": "in place of Ge", "height_over_the_boundary_A": -1.2, "neighbours": "4 Ge at 2.40 to 2.41 Å", "replaces_atom": 81, "counts_as_the_interface": true, "energy_eV": {"r2SCAN": 0.28}, "electron_barrier_shift_eV": {"r2SCAN": 0.0}}, {"relaxed_in": "r2SCAN", "place": "the first atomic layer of NiGe", "sort": "in place of Ge", "height_over_the_boundary_A": 1.4, "neighbours": "3 Ge at 2.44 Å and 3 Ni at 2.47 to 2.64 Å", "replaces_atom": 85, "counts_as_the_interface": true, "energy_eV": {"r2SCAN": 0.23}, "electron_barrier_shift_eV": {"r2SCAN": 0.02}}, {"relaxed_in": "r2SCAN", "place": "the second atomic layer of NiGe", "sort": "in place of Ge", "height_over_the_boundary_A": 2.9, "neighbours": "4 Ni at 2.26 to 2.36 Å and 1 Ge at 2.46 Å", "replaces_atom": 94, "counts_as_the_interface": true, "energy_eV": {"r2SCAN": 0.02}, "electron_barrier_shift_eV": {"r2SCAN": 0.01}}, {"relaxed_in": "r2SCAN", "place": "the second atomic layer of NiGe", "sort": "in place of Ge", "height_over_the_boundary_A": 2.9, "neighbours": "4 Ni at 2.26 to 2.36 Å and 1 Ge at 2.46 Å", "replaces_atom": 106, "counts_as_the_interface": true, "energy_eV": {"r2SCAN": 0.0, "HSE06": 0.0}, "electron_barrier_shift_eV": {"r2SCAN": 0.0, "HSE06": 0.01}}, {"relaxed_in": "r2SCAN", "place": "the third atomic layer of NiGe", "sort": "in place of Ge", "height_over_the_boundary_A": 3.4, "neighbours": "5 Ni at 2.33 to 2.47 Å and 1 Ge at 2.65 Å", "replaces_atom": 105, "counts_as_the_interface": true, "energy_eV": {"r2SCAN": 0.0, "HSE06": 0.01}, "electron_barrier_shift_eV": {"r2SCAN": 0.0, "HSE06": 0.0}}, {"relaxed_in": "r2SCAN", "place": "the interior of NiGe", "sort": "in place of Ge", "height_over_the_boundary_A": 8.2, "neighbours": "6 Ni at 2.24 to 2.46 Å", "replaces_atom": 116, "counts_as_the_interface": false, "energy_eV": {"r2SCAN": -0.08, "HSE06": -0.07}}, {"relaxed_in": "r2SCAN", "place": "the interior of NiGe", "sort": "in place of Ge", "height_over_the_boundary_A": 8.8, "neighbours": "6 Ni at 2.29 to 2.39 Å", "replaces_atom": 115, "counts_as_the_interface": false, "energy_eV": {"r2SCAN": -0.08}}], "change_in_an_electrons_potential_energy": {"about": "In r²SCAN, with the dopant on that lowest site: the median over the other atoms in slices of 4 Å, against the deep atoms of Ge.", "height_over_the_boundary_A": [-30, -26, -21, -18, -15, -10, -6, -2, 2, 6, 10, 14, 17], "eV": [0.0, 0.0, 0.0, 0.0, 0.0, 0.0, 0.0, 0.0, -0.02, 0.0, 0.0, 0.0, 0.0]}, "structures": {"about": "Cartesian positions in Å, both relaxed in r²SCAN. The doped one has the lowest site at the interface, and began from PET-MAD's relaxed structure. Atoms count from 1.", "cell": [[0.0, 6.9508, 0.0], [-8.0261, 0.0, 0.0], [0.0, 0.0, 62.732]], "boundary_z": 39.51, "held_atoms": [1, 2, 7, 8, 13, 14, 19, 20, 25, 26, 27, 28, 125, 126, 127, 128, 129, 130, 131, 132, 145, 146, 147, 148, 149, 150, 151, 152], "clean": ["Ge -0.006 2.322 8.041", "Ge -6.026 3.480 8.822", "Ge -6.026 3.482 11.270", "Ge -4.020 4.640 12.090", "Ge -4.020 4.641 14.545", "Ge -2.014 5.799 15.365", "Ge -2.013 5.797 8.042", "Ge -0.006 0.005 8.822", "Ge -0.007 0.007 11.270", "Ge -6.026 1.164 12.090", "Ge -6.027 1.165 14.545", "Ge -4.020 2.323 15.365", "Ge -4.019 2.322 8.041", "Ge -2.013 3.480 8.822", "Ge -2.013 3.482 11.270", "Ge -0.007 4.640 12.090", "Ge -0.007 4.641 14.545", "Ge -6.027 5.799 15.365", "Ge -6.026 5.797 8.043", "Ge -4.019 0.005 8.822", "Ge -4.020 0.007 11.270", "Ge -2.013 1.164 12.090", "Ge -2.014 1.165 14.545", "Ge -0.007 2.323 15.365", "H -0.006 2.323 6.500", "H -2.013 5.798 6.501", "H -4.019 2.323 6.500", "H -6.025 5.798 6.502", "Ge -2.014 5.800 17.823", "Ge -0.008 0.007 18.643", "Ge -0.009 0.008 21.101", "Ge -6.028 1.166 21.921", "Ge -6.029 1.167 24.379", "Ge -4.024 2.325 25.202", "Ge -4.026 2.326 27.661", "Ge -2.019 3.484 28.479", "Ge -2.022 3.485 30.938", "Ge -0.024 4.648 31.765", "Ge -0.035 4.649 34.227", "Ge -6.049 5.809 35.017", "Ge -4.021 2.324 17.822", "Ge -2.015 3.482 18.642", "Ge -2.015 3.483 21.100", "Ge -0.008 4.640 21.918", "Ge -0.008 4.641 24.375", "Ge -6.029 5.799 25.196", "Ge -6.030 5.801 27.653", "Ge -4.020 6.952 28.466", "Ge -4.017 6.949 30.920", "Ge -2.023 1.163 31.747", "Ge -2.025 1.165 34.204", "Ge -8.017 2.300 34.956", "Ge -6.027 5.800 17.823", "Ge -4.021 0.007 18.643", "Ge -4.021 0.008 21.102", "Ge -2.015 1.166 21.922", "Ge -2.016 1.168 24.381", "Ge -0.009 2.325 25.202", "Ge -0.009 2.327 27.662", "Ge -6.031 3.489 28.486", "Ge -6.033 3.493 30.948", "Ge -4.021 4.641 31.777", "Ge -4.027 4.644 34.248", "Ge -2.035 5.823 35.089", "Ge -0.008 2.324 17.822", "Ge -6.027 3.482 18.642", "Ge -6.027 3.483 21.099", "Ge -4.021 4.640 21.920", "Ge -4.022 4.642 24.378", "Ge -2.013 5.799 25.195", "Ge -2.012 5.799 27.651", "Ge -0.009 0.008 28.477", "Ge -0.008 0.012 30.936", "Ge -6.013 1.166 31.733", "Ge -6.000 1.164 34.180", "Ge -4.014 2.322 35.071", "Ge -6.078 5.811 37.467", "Ge -4.112 6.954 38.382", "Ge -7.964 0.063 40.927", "Ge -7.977 2.307 37.386", "Ge -6.030 3.505 38.293", "Ge -6.641 3.555 40.667", "Ge -2.027 5.845 37.581", "Ge -8.029 0.047 38.395", "Ge -4.671 0.061 40.806", "Ge -4.017 2.326 37.555", "Ge -1.082 3.547 40.487", "Ni -2.275 0.048 42.205", "Ni -6.304 1.597 42.041", "Ni -5.006 1.842 44.483", "Ni -0.967 0.069 44.593", "Ge -3.334 0.061 44.388", "Ge -0.701 1.762 42.848", "Ge -3.906 1.905 42.314", "Ge -6.565 0.069 43.839", "Ni -6.703 0.063 46.106", "Ni -2.711 1.747 46.065", "Ge -5.125 1.802 46.818", "Ge -0.359 1.810 46.152", "Ni -2.264 3.545 42.375", "Ni -6.302 5.488 42.055", "Ni -5.013 5.233 44.486", "Ni -0.892 3.533 44.528", "Ge -3.278 3.539 44.563", "Ge -0.687 5.313 42.870", "Ge -3.919 5.167 42.320", "Ge -6.562 3.535 43.627", "Ni -6.707 3.538 46.000", "Ni -2.712 5.328 46.067", "Ge -5.127 5.274 46.819", "Ge -0.361 5.267 46.146", "Ge -1.939 3.469 38.216", "Ni -1.386 1.806 48.410", "Ni -5.403 0.063 48.461", "Ge -7.751 0.062 48.330", "Ge -2.991 0.062 47.696", "Ni -3.100 0.062 49.995", "Ni -7.123 1.804 49.917", "Ni -5.828 1.801 52.296", "Ni -1.772 0.061 52.331", "Ge -4.134 0.062 52.246", "Ge -1.509 1.803 50.728", "Ge -4.775 1.804 50.064", "Ge -7.402 0.062 51.544", "Ni -7.453 0.061 53.860", "Ni -3.458 1.799 53.819", "Ni -2.141 1.799 56.191", "Ni -6.135 0.061 56.232", "Ge -0.462 0.061 56.109", "Ge -5.868 1.799 54.613", "Ge -1.105 1.799 53.941", "Ge -3.726 0.061 55.438", "Ni -1.385 5.270 48.410", "Ni -5.388 3.538 48.443", "Ge -7.731 3.538 48.306", "Ge -2.971 3.538 47.657", "Ni -3.096 3.537 49.983", "Ni -7.122 5.270 49.917", "Ni -5.828 5.273 52.295", "Ni -1.773 3.537 52.336", "Ge -4.132 3.537 52.239", "Ge -1.509 5.271 50.727", "Ge -4.775 5.271 50.064", "Ge -7.409 3.537 51.545", "Ni -7.453 3.537 53.860", "Ni -3.458 5.274 53.819", "Ni -2.141 5.274 56.191", "Ni -6.135 3.537 56.232", "Ge -0.462 3.537 56.109", "Ge -5.868 5.274 54.613", "Ge -1.105 5.274 53.941", "Ge -3.726 3.537 55.438"], "doped": ["Ge -0.006 2.322 8.071", "Ge -6.026 3.480 8.852", "Ge -6.025 3.481 11.300", "Ge -4.019 4.639 12.120", "Ge -4.018 4.639 14.576", "Ge -2.012 5.796 15.396", "Ge -2.013 5.797 8.072", "Ge -0.006 0.005 8.852", "Ge -0.006 0.006 11.300", "Ge -6.025 1.163 12.120", "Ge -6.025 1.163 14.575", "Ge -4.018 2.321 15.395", "Ge -4.019 2.322 8.071", "Ge -2.012 3.480 8.852", "Ge -2.012 3.481 11.300", "Ge -0.006 4.639 12.120", "Ge -0.005 4.639 14.576", "Ge -6.025 5.796 15.396", "Ge -6.026 5.797 8.072", "Ge -4.019 0.005 8.852", "Ge -4.019 0.006 11.300", "Ge -2.012 1.163 12.120", "Ge -2.012 1.163 14.575", "Ge -0.005 2.321 15.395", "H -0.006 2.323 6.530", "H -2.013 5.798 6.531", "H -4.019 2.323 6.530", "H -6.025 5.798 6.531", "Ge -2.011 5.796 17.853", "Ge -0.005 0.003 18.674", "Ge -0.004 0.003 21.132", "Ge -6.023 1.161 21.952", "Ge -6.023 1.161 24.410", "Ge -4.017 2.318 25.233", "Ge -4.017 2.316 27.693", "Ge -2.010 3.474 28.510", "Ge -2.012 3.473 30.969", "Ge -0.013 4.636 31.796", "Ge -0.021 4.635 34.257", "Ge -6.035 5.795 35.048", "Ge -4.017 2.321 17.852", "Ge -2.011 3.478 18.673", "Ge -2.010 3.478 21.130", "Ge -0.003 4.635 21.949", "Ge -0.002 4.634 24.406", "Ge -6.023 5.792 25.227", "Ge -6.022 5.792 27.684", "Ge -4.011 6.943 28.499", "Ge -4.007 6.937 30.953", "Ge -2.014 1.151 31.780", "Ge -2.014 1.151 34.238", "Ge -8.004 2.286 34.987", "Ge -6.024 5.796 17.853", "Ge -4.017 0.003 18.674", "Ge -4.017 0.003 21.132", "Ge -2.010 1.161 21.953", "Ge -2.009 1.161 24.412", "Ge -0.002 2.318 25.233", "Ge -0.001 2.318 27.693", "Ge -6.022 3.479 28.516", "Ge -6.022 3.482 30.978", "Ge -4.011 4.629 31.809", "Ge -4.015 4.627 34.280", "Ge -2.021 5.807 35.117", "Ge -0.004 2.321 17.853", "Ge -6.024 3.478 18.672", "Ge -6.023 3.478 21.130", "Ge -4.016 4.635 21.951", "Ge -4.016 4.635 24.410", "Ge -2.007 5.791 25.226", "Ge -2.004 5.790 27.683", "Ge -0.001 -0.001 28.509", "Ge 0.001 0.001 30.969", "Ge -6.003 1.154 31.764", "Ge -5.987 1.151 34.211", "Ge -4.003 2.307 35.108", "Ge -6.062 5.796 37.497", "Ge -4.095 6.929 38.421", "Ge -7.936 0.054 40.947", "Ge -7.964 2.290 37.416", "Ge -6.019 3.491 38.323", "Ge -6.623 3.578 40.697", "Ge -2.016 5.824 37.607", "Ge -8.018 0.029 38.418", "Ge -4.591 0.004 40.859", "Ge -4.005 2.304 37.595", "Ge -1.076 3.571 40.515", "Ni -2.336 -0.039 42.214", "Ni -6.311 1.602 42.051", "Ni -5.007 1.847 44.480", "Ni -0.984 0.093 44.586", "Ge -3.354 0.065 44.393", "Ge -0.771 1.756 42.796", "Ge -3.924 1.951 42.278", "Ge -6.580 0.090 43.844", "Ni -6.717 0.063 46.109", "Ni -2.725 1.757 46.058", "Ge -5.141 1.807 46.817", "Ge -0.369 1.814 46.158", "Ni -2.315 3.625 42.374", "Ni -6.235 5.493 42.085", "Ni -5.036 5.240 44.486", "Ni -0.901 3.507 44.514", "Ge -3.295 3.554 44.556", "Ge -0.675 5.318 42.898", "Si -3.934 5.197 42.449", "Ge -6.573 3.527 43.626", "Ni -6.721 3.546 45.999", "Ni -2.731 5.330 46.076", "Ge -5.141 5.277 46.827", "Ge -0.383 5.269 46.132", "Ge -1.925 3.448 38.245", "Ni -1.398 1.810 48.409", "Ni -5.415 0.067 48.463", "Ge -7.763 0.064 48.331", "Ge -3.004 0.070 47.696", "Ni -3.107 0.066 49.996", "Ni -7.131 1.806 49.917", "Ni -5.834 1.802 52.297", "Ni -1.776 0.062 52.331", "Ge -4.139 0.063 52.247", "Ge -1.515 1.804 50.728", "Ge -4.784 1.806 50.065", "Ge -7.408 0.063 51.544", "Ni -7.453 0.061 53.860", "Ni -3.458 1.799 53.819", "Ni -2.141 1.799 56.191", "Ni -6.135 0.061 56.232", "Ge -0.462 0.061 56.109", "Ge -5.868 1.799 54.613", "Ge -1.105 1.799 53.941", "Ge -3.726 0.061 55.438", "Ni -1.396 5.274 48.410", "Ni -5.401 3.539 48.446", "Ge -7.743 3.543 48.306", "Ge -2.985 3.541 47.660", "Ni -3.103 3.539 49.985", "Ni -7.129 5.273 49.917", "Ni -5.833 5.275 52.296", "Ni -1.778 3.538 52.337", "Ge -4.137 3.538 52.240", "Ge -1.516 5.273 50.728", "Ge -4.781 5.274 50.064", "Ge -7.415 3.539 51.545", "Ni -7.453 3.537 53.860", "Ni -3.458 5.274 53.819", "Ni -2.141 5.274 56.191", "Ni -6.135 3.537 56.232", "Ge -0.462 3.537 56.109", "Ge -5.868 5.274 54.613", "Ge -1.105 5.274 53.941", "Ge -3.726 3.537 55.438"]}, "run_times": ["r²SCAN relaxation in our DFT code, 24 runs (152 to 153 atoms): 533 to 1,148 s each on 16 vCPUs (AMD EPYC, Intel Xeon).", "search of the dopant's sites with the learned potential PET-MAD (152 atoms): 431 s on 16 vCPUs (Intel Xeon).", "r²SCAN single point in our DFT code, 14 runs (2 to 152 atoms): 5 to 219 s each on 16 vCPUs (AMD EPYC).", "r²SCAN single point in our DFT code, 18 runs (152 to 304 atoms): 239 to 576 s each on 32 vCPUs (AMD EPYC).", "HSE06 single point in our DFT code, 12 runs (152 atoms): 239 to 569 s each on 32 vCPUs (AMD EPYC).", "r²SCAN relaxation in our DFT code, 4 runs (304 atoms): 607 to 1,013 s each on 32 vCPUs (AMD EPYC).", "r²SCAN band edges of a bulk crystal in our DFT code, 2 runs (2 atoms): 6 to 7 s each on 16 vCPUs (AMD EPYC).", "HSE06 band edges of a bulk crystal in our DFT code (2 atoms): 9 s on 16 vCPUs (AMD EPYC)."]}